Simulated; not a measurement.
{"formula": "Li2MnVF6", "space_group": "R3", "property": "magnetic ordering temperature, exchange couplings and magnons", "method": {"name": "r²SCAN+U (U = 1.7 eV on Mn and 1 eV on V) fit to collinear orders' energies, with a classical Monte Carlo", "program": "The DFT code and UppASD 6.0.2", "known_error": "On oxides and fluorides with a U it was mostly too low, and came within a quarter of the measured ordering temperature for 7 of 9 in our first test but only 1 of 11 in a second, where it gave 0.1 to 2 times the measured one, and it was far too high for a ferromagnetic iodide."}, "notes": ["The couplings are from the energies of collinear orders, with the relaxed crystal held. 14 runs were made, in cells of up to 20 atoms. The k-meshes have 48 to 98 points.", "In a ferrimagnet the Curie–Weiss temperature describes only the susceptibility far above the transition, and says little about the transition itself.", "The Curie–Weiss temperature is much rougher than an ordering temperature, and can have the wrong sign where couplings compete.", "A coupling's neighbours are the number of such pairs that an atom of its first site has, on average.", "With a U the couplings and magnons may still be too strong. Classical spins order too low, which can hide that in the temperature.", "The remaining notes are on the crystal's structure and ground state.", "In our tests on five chlorides and bromides, the gap in r²SCAN with a U was up to 1.5 eV too narrow. We have tested no fluoride, whose gap may be several eV too narrow.", "r²SCAN+U can choose the wrong magnetic order, or give one to a crystal that really has none."], "structure": {"cell": {"a": 5.191, "c": 14.132}, "sites": [["Li", "3a", 0, 0, 0], ["Li", "3a", 0, 0, 0.4919], ["Mn", "3a", 0, 0, 0.2072], ["V", "3a", 0, 0, 0.7015], ["F", "9b", 0.011, 0.316, 0.1063], ["F", "9b", 0.0161, 0.6989, 0.6079]], "relaxed_in": "r²SCAN+U (U = 1.7 eV on Mn and 1 eV on V)", "starting_structure": "a calculated one from the Alexandria database"}, "values": {"curie_temperature_K": 25, "mean_field_temperature_K": 35, "curie_weiss_temperature_K": -31, "model_keeps_the_order": true, "magnon_bandwidth_meV": 6.1, "spin_wave_stiffness_meV_Å2": 43, "exchange_stiffness_pJ_per_m": 0.31, "mean_spins_with_what_they_induce_μB": {"Mn": 5.0, "V": 3.0}, "chief_couplings": [{"pair": "Mn–V", "distance_Å": 3.76, "neighbours": 3, "spins": "opposed", "J_meV": -1.74}, {"pair": "Mn–V", "distance_Å": 3.86, "neighbours": 3, "spins": "opposed", "J_meV": -1.28}, {"pair": "V–V", "distance_Å": 5.19, "neighbours": 6, "spins": "parallel", "J_meV": -0.03}, {"pair": "V–V", "distance_Å": 5.58, "neighbours": 6, "spins": "parallel", "J_meV": 0.01}, {"pair": "Mn–Mn", "distance_Å": 5.58, "neighbours": 6, "spins": "parallel", "J_meV": 0.01}]}, "ground_state": {"method": "r²SCAN+U", "program": "dft", "energy_above_hull_meV_per_atom": 23, "magnetic_order": "ferrimagnetic"}, "notes_on_the_results": {"notes": ["They are fitted to E = −Σ J e·e over pairs of unit vectors, so a positive J favours parallel spins. There are 7 couplings, out to 6.4 Å, which take in those of longer bonds. Of the couplings, 2 are too small to tell from none, and taken as none. The fit misses the energies by 0.00 meV per spin, where those energies span 9.1 meV per spin.", "All of one atom's couplings add up to: Mn +9.14, V +8.94 meV. In such a sum each counts as positive where it favours this order. In the model, parallel spins lie 9.1 meV per spin above this order, with the structure held.", "In the model this order is stable against every small turn, so no spiral, canting or other order lies lower.", "The magnons are from linear spin-wave theory without anisotropy. Their stiffness is the geometric mean of three principal values that run from 39 to 50 meV Å².", "With the same couplings, quantum spins that all had one S would have mean-field and Curie–Weiss temperatures (S + 1)/S times as large as these classical ones. But the model's moments differ in size, and if the real spins do too, no such factor holds."]}, "run_times": {"this_property": ["r²SCAN+U single point, 7 runs (spin-polarised): from 7 s (10 atoms, 98 k-points) to 27 s (20 atoms, 49 k-points) on 4 vCPUs (Intel Xeon), summing to 1.8 min.", "r²SCAN+U single point, 7 runs (20 atoms, 48 k-points, spin-polarised): 7 to 22 s each on 16 vCPUs (Intel Xeon), summing to 92 s.", "UppASD, classical Heisenberg Monte Carlo temperature scan with the model's ground state and spin waves (2 spins and 15 couplings per cell, supercells of some thousands of spins): 31 s on 16 vCPUs (AMD EPYC).", "Together these used 40 vCPU-minutes."]}}